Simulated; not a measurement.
{"material": "amorphous B₀.₉Y₀.₁O₀.₉₁N₀.₃₉ on GaN", "family": "amorphous insulators on GaN and silicon carbide", "design": {"channel": "GaN", "host": "B", "guest": "Y", "share": 0.1, "nitrogen": 0.3}, "what": "one periodic stack of amorphous B₀.₉Y₀.₁O₀.₉₁N₀.₃₉ and GaN(0001), with two interfaces", "formula": "Ga120Y6B54H18N146O60", "method": "Quenched from the melt with the learned potential PET-MAD, and partly relaxed in r²SCAN with the channel's inner planes held. The barriers use this stack's line-up, HSE06 edges for the channel, and dielectric-dependent PBE0 edges for the vibrating glass. The channel is two mirrored halves, whose backs are capped with hydrogen and face each other across a gap.", "check_against_measurements": {"summary": "Barriers for holes were compared with 18 photoemission values from three groups, mostly of simple oxides on GaN. A change of insulator within one group's values was 0.63 eV off, against 1.03 eV for predicting no change, but among the metal oxides alone it was hardly better than predicting no change. Barriers for electrons failed the same check (1.6 eV off, no better than no change), and oxynitrides, the interface's own dipole and the other properties are unchecked.", "properties": {"barrier for holes": {"bar": "missed, with an error in a change of 0.63 eV, where 0.5 was allowed and predicting no change gives 1.03", "least_change_taken_as_resolved": "0.65 eV"}}, "failed": {"barrier for electrons": "an error in a change of 1.63 eV, against a bar of 0.50 and 1.60 for predicting no change"}}, "known_limit": "Against 12 measured cases on GaN and SiC, ten of this method's conduction edges were within about 0.8 eV, as often high as low. MgO's was about 3 eV too low, and that of an oxide of Al and Ti 1.5 eV too high. So a change in the barrier for electrons between insulators was no better than predicting none.", "caveats": ["By our own rule, a cell is partly crystallised if its cations' strongest Bragg peak is over half a perfect crystal's. Glassy ones have 0.15 to 0.4 of it, and some lie between.", "The hybrid's gaps of these glasses can miss those of real films by about 2 eV either way. Silica's is 9.9 eV against a measured 8.9 (Afanas'ev and Stesmans, 2000), and MgO's barriers on GaN are 2.3 eV for holes and 0.1 for electrons, against a measured 1.2 and 2.8 (Supardan and colleagues, 2019)."], "quench_ps": 13.8, "partly_crystallised": false, "strongest_bragg_peak_of_the_cations": 0.156, "barriers_ev": {"electrons": 4.18, "holes": -0.287}, "r2scan_gap_at_one_k_point_ev": 0.081, "largest_force_left_ev_angstrom": 0.233, "structure_from_learned_potential": {"lattice_angstrom": [[9.567, 5.524, 0.0], [-9.567, 5.524, 0.0], [0.0, 0.0, 47.894]], "sites_fractional": [["Ga", 0.0059, 0.5014, 0.5863], ["Ga", 0.1667, 0.8361, 0.5836], ["Ga", 0.998, 0.0032, 0.5838], ["Ga", 0.1666, 0.3337, 0.5838], ["Ga", 0.3266, 0.6653, 0.5858], ["Ga", 0.3299, 0.1749, 0.586], ["Ga", 0.497, 0.5051, 0.5874], ["Ga", 0.6696, 0.8526, 0.5872], ["Ga", 0.4934, 0.9999, 0.5859], ["Ga", 0.6697, 0.3503, 0.5876], ["Ga", 0.8376, 0.671, 0.5852], ["Ga", 0.8381, 0.175, 0.583], ["N", 0.1643, 0.6697, 0.5713], ["N", 0.3332, 0.0074, 0.5728], ["N", 0.1646, 0.1676, 0.5708], ["N", 0.3307, 0.5015, 0.5722], ["N", 0.4951, 0.8348, 0.5736], ["N", 0.5, 0.3396, 0.5732], ["N", 0.6682, 0.6771, 0.5756], ["N", 0.833, 0.0063, 0.5707], ["N", 0.6639, 0.1732, 0.5758], ["N", 0.8393, 0.5043, 0.5724], ["N", 0.9996, 0.8382, 0.5717], ["N", 0.0024, 0.3361, 0.5706], ["Ga", 0.166, 0.6662, 0.5311], ["Ga", 0.3332, 0.0013, 0.5314], ["Ga", 0.1666, 0.1667, 0.5307], ["Ga", 0.3331, 0.5001, 0.5315], ["Ga", 0.4991, 0.8329, 0.5319], ["Ga", 0.5, 0.3343, 0.5321], ["Ga", 0.6667, 0.6681, 0.5326], ["Ga", 0.8332, 0.0002, 0.5306], ["Ga", 0.6659, 0.1681, 0.5321], ["Ga", 0.8346, 0.5003, 0.5317], ["Ga", 0.9997, 0.8338, 0.531], ["Ga", 0.0009, 0.3341, 0.5305], ["N", 0.0, 0.5, 0.5182], ["N", 0.1667, 0.8333, 0.5182], ["N", 0.0, 0.0, 0.5182], ["N", 0.1667, 0.3333, 0.5182], ["N", 0.3333, 0.6667, 0.5182], ["N", 0.3333, 0.1667, 0.5182], ["N", 0.5, 0.5, 0.5182], ["N", 0.6667, 0.8333, 0.5182], ["N", 0.5, 0.0, 0.5182], ["N", 0.6667, 0.3333, 0.5182], ["N", 0.8333, 0.6667, 0.5182], ["N", 0.8333, 0.1667, 0.5182], ["Ga", 0.0, 0.5, 0.4774], ["Ga", 0.1667, 0.8333, 0.4774], ["Ga", 0.0, 0.0, 0.4774], ["Ga", 0.1667, 0.3333, 0.4774], ["Ga", 0.3333, 0.6667, 0.4774], ["Ga", 0.3333, 0.1667, 0.4774], ["Ga", 0.5, 0.5, 0.4774], ["Ga", 0.6667, 0.8333, 0.4774], ["Ga", 0.5, 0.0, 0.4774], ["Ga", 0.6667, 0.3333, 0.4774], ["Ga", 0.8333, 0.6667, 0.4774], ["Ga", 0.8333, 0.1667, 0.4774], ["N", 0.1667, 0.6667, 0.464], ["N", 0.3333, 1.0, 0.464], ["N", 0.1667, 0.1667, 0.464], ["N", 0.3333, 0.5, 0.464], ["N", 0.5, 0.8333, 0.464], ["N", 0.5, 0.3333, 0.464], ["N", 0.6667, 0.6667, 0.464], ["N", 0.8333, 1.0, 0.464], ["N", 0.6667, 0.1667, 0.464], ["N", 0.8333, 0.5, 0.464], ["N", 0.0, 0.8333, 0.464], ["N", 1.0, 0.3333, 0.464], ["Ga", 0.1667, 0.6667, 0.4231], ["Ga", 0.3333, 1.0, 0.4231], ["Ga", 0.1667, 0.1667, 0.4231], ["Ga", 0.3333, 0.5, 0.4231], ["Ga", 0.5, 0.8333, 0.4231], ["Ga", 0.5, 0.3333, 0.4231], ["Ga", 0.6667, 0.6667, 0.4231], ["Ga", 0.8333, 1.0, 0.4231], ["Ga", 0.6667, 0.1667, 0.4231], ["Ga", 0.8333, 0.5, 0.4231], ["Ga", 0.0, 0.8333, 0.4231], ["Ga", 1.0, 0.3333, 0.4231], ["N", 0.0, 0.5, 0.4098], ["N", 0.1667, 0.8333, 0.4098], ["N", 0.0, 0.0, 0.4098], ["N", 0.1667, 0.3333, 0.4098], ["N", 0.3333, 0.6667, 0.4098], ["N", 0.3333, 0.1667, 0.4098], ["N", 0.5, 0.5, 0.4098], ["N", 0.6667, 0.8333, 0.4098], ["N", 0.5, 0.0, 0.4098], ["N", 0.6667, 0.3333, 0.4098], ["N", 0.8333, 0.6667, 0.4098], ["N", 0.8333, 0.1667, 0.4098], ["Ga", 0.0, 0.5, 0.3689], ["Ga", 0.1667, 0.8333, 0.3689], ["Ga", 0.0, 0.0, 0.3689], ["Ga", 0.1667, 0.3333, 0.3689], ["Ga", 0.3333, 0.6667, 0.3689], ["Ga", 0.3333, 0.1667, 0.3689], ["Ga", 0.5, 0.5, 0.3689], ["Ga", 0.6667, 0.8333, 0.3689], ["Ga", 0.5, 0.0, 0.3689], ["Ga", 0.6667, 0.3333, 0.3689], ["Ga", 0.8333, 0.6667, 0.3689], ["Ga", 0.8333, 0.1667, 0.3689], ["N", 0.1667, 0.6667, 0.3556], ["N", 0.3333, 1.0, 0.3556], ["N", 0.1667, 0.1667, 0.3556], ["N", 0.3333, 0.5, 0.3556], ["N", 0.5, 0.8333, 0.3556], ["N", 0.5, 0.3333, 0.3556], ["N", 0.6667, 0.6667, 0.3556], ["N", 0.8333, 1.0, 0.3556], ["N", 0.6667, 0.1667, 0.3556], ["N", 0.8333, 0.5, 0.3556], ["N", 0.0, 0.8333, 0.3556], ["N", 1.0, 0.3333, 0.3556], ["H", 0.3333, 1.0, 0.3343], ["H", 0.1667, 0.1667, 0.3343], ["H", 0.3333, 0.5, 0.3343], ["H", 0.5, 0.8333, 0.3343], ["H", 0.6667, 0.6667, 0.3343], ["H", 0.6667, 0.1667, 0.3343], ["H", 0.8333, 0.5, 0.3343], ["H", 0.0, 0.8333, 0.3343], ["H", 1.0, 0.3333, 0.3343], ["Ga", 0.0009, 0.5005, 0.0014], ["Ga", 0.1583, 0.827, 0.9996], ["Ga", 0.0033, 0.0031, 0.0008], ["Ga", 0.1587, 0.3267, 0.0019], ["Ga", 0.3352, 0.6656, 0.0012], ["Ga", 0.3325, 0.1661, 0.0033], ["Ga", 0.4995, 0.4978, 0.0013], ["Ga", 0.6697, 0.8306, 0.0052], ["Ga", 0.498, 0.9918, 0.9992], ["Ga", 0.667, 0.335, 0.9997], ["Ga", 0.8438, 0.671, 0.9971], ["Ga", 0.829, 0.1649, 0.0006], ["N", 0.1707, 0.6662, 0.0138], ["N", 0.3318, 0.994, 0.0122], ["N", 0.1668, 0.1671, 0.0152], ["N", 0.3295, 0.4949, 0.0123], ["N", 0.5015, 0.8315, 0.015], ["N", 0.5015, 0.3336, 0.0137], ["N", 0.6672, 0.6621, 0.0144], ["N", 0.8345, 0.0017, 0.013], ["N", 0.6608, 0.1639, 0.0125], ["N", 0.8332, 0.5011, 0.0127], ["N", 0.9989, 0.8383, 0.014], ["N", 0.9941, 0.3304, 0.0138], ["Ga", 0.1673, 0.667, 0.0545], ["Ga", 0.3329, 0.9981, 0.054], ["Ga", 0.1663, 0.1664, 0.0553], ["Ga", 0.333, 0.4995, 0.0543], ["Ga", 0.4997, 0.8334, 0.0553], ["Ga", 0.501, 0.3339, 0.0547], ["Ga", 0.6675, 0.6652, 0.0548], ["Ga", 0.8346, 0.001, 0.0548], ["Ga", 0.6655, 0.1664, 0.054], ["Ga", 0.8332, 0.501, 0.0538], ["Ga", 0.9993, 0.8334, 0.0543], ["Ga", 0.9991, 0.3333, 0.0547], ["N", 0.0, 0.5, 0.0676], ["N", 0.1667, 0.8333, 0.0676], ["N", 0.0, 0.0, 0.0676], ["N", 0.1667, 0.3333, 0.0676], ["N", 0.3333, 0.6667, 0.0676], ["N", 0.3333, 0.1667, 0.0676], ["N", 0.5, 0.5, 0.0676], ["N", 0.6667, 0.8333, 0.0676], ["N", 0.5, 0.0, 0.0676], ["N", 0.6667, 0.3333, 0.0676], ["N", 0.8333, 0.6667, 0.0676], ["N", 0.8333, 0.1667, 0.0676], ["Ga", 0.0, 0.5, 0.1085], ["Ga", 0.1667, 0.8333, 0.1085], ["Ga", 0.0, 0.0, 0.1085], ["Ga", 0.1667, 0.3333, 0.1085], ["Ga", 0.3333, 0.6667, 0.1085], ["Ga", 0.3333, 0.1667, 0.1085], ["Ga", 0.5, 0.5, 0.1085], ["Ga", 0.6667, 0.8333, 0.1085], ["Ga", 0.5, 0.0, 0.1085], ["Ga", 0.6667, 0.3333, 0.1085], ["Ga", 0.8333, 0.6667, 0.1085], ["Ga", 0.8333, 0.1667, 0.1085], ["N", 0.1667, 0.6667, 0.1218], ["N", 0.3333, 1.0, 0.1218], ["N", 0.1667, 0.1667, 0.1218], ["N", 0.3333, 0.5, 0.1218], ["N", 0.5, 0.8333, 0.1218], ["N", 0.5, 0.3333, 0.1218], ["N", 0.6667, 0.6667, 0.1218], ["N", 0.8333, 1.0, 0.1218], ["N", 0.6667, 0.1667, 0.1218], ["N", 0.8333, 0.5, 0.1218], ["N", 0.0, 0.8333, 0.1218], ["N", 1.0, 0.3333, 0.1218], ["Ga", 0.1667, 0.6667, 0.1627], ["Ga", 0.3333, 1.0, 0.1627], ["Ga", 0.1667, 0.1667, 0.1627], ["Ga", 0.3333, 0.5, 0.1627], ["Ga", 0.5, 0.8333, 0.1627], ["Ga", 0.5, 0.3333, 0.1627], ["Ga", 0.6667, 0.6667, 0.1627], ["Ga", 0.8333, 1.0, 0.1627], ["Ga", 0.6667, 0.1667, 0.1627], ["Ga", 0.8333, 0.5, 0.1627], ["Ga", 0.0, 0.8333, 0.1627], ["Ga", 1.0, 0.3333, 0.1627], ["N", 0.0, 0.5, 0.176], ["N", 0.1667, 0.8333, 0.176], ["N", 0.0, 0.0, 0.176], ["N", 0.1667, 0.3333, 0.176], ["N", 0.3333, 0.6667, 0.176], ["N", 0.3333, 0.1667, 0.176], ["N", 0.5, 0.5, 0.176], ["N", 0.6667, 0.8333, 0.176], ["N", 0.5, 0.0, 0.176], ["N", 0.6667, 0.3333, 0.176], ["N", 0.8333, 0.6667, 0.176], ["N", 0.8333, 0.1667, 0.176], ["Ga", 0.0, 0.5, 0.2169], ["Ga", 0.1667, 0.8333, 0.2169], ["Ga", 0.0, 0.0, 0.2169], ["Ga", 0.1667, 0.3333, 0.2169], ["Ga", 0.3333, 0.6667, 0.2169], ["Ga", 0.3333, 0.1667, 0.2169], ["Ga", 0.5, 0.5, 0.2169], ["Ga", 0.6667, 0.8333, 0.2169], ["Ga", 0.5, 0.0, 0.2169], ["Ga", 0.6667, 0.3333, 0.2169], ["Ga", 0.8333, 0.6667, 0.2169], ["Ga", 0.8333, 0.1667, 0.2169], ["N", 0.1667, 0.6667, 0.2303], ["N", 0.3333, 1.0, 0.2303], ["N", 0.1667, 0.1667, 0.2303], ["N", 0.3333, 0.5, 0.2303], ["N", 0.5, 0.8333, 0.2303], ["N", 0.5, 0.3333, 0.2303], ["N", 0.6667, 0.6667, 0.2303], ["N", 0.8333, 1.0, 0.2303], ["N", 0.6667, 0.1667, 0.2303], ["N", 0.8333, 0.5, 0.2303], ["N", 0.0, 0.8333, 0.2303], ["N", 1.0, 0.3333, 0.2303], ["H", 0.3333, 1.0, 0.2516], ["H", 0.1667, 0.1667, 0.2516], ["H", 0.3333, 0.5, 0.2516], ["H", 0.5, 0.8333, 0.2516], ["H", 0.6667, 0.6667, 0.2516], ["H", 0.6667, 0.1667, 0.2516], ["H", 0.8333, 0.5, 0.2516], ["H", 0.0, 0.8333, 0.2516], ["H", 1.0, 0.3333, 0.2516], ["Y", 0.3026, 0.8914, 0.7288], ["O", 0.1431, 0.1909, 0.9234], ["O", 0.8014, 0.1582, 0.9607], ["N", 0.7025, 0.5395, 0.775], ["N", 0.9228, 0.1296, 0.8465], ["B", 0.0465, 0.6275, 0.9534], ["Y", 0.2534, 0.0555, 0.7901], ["O", 0.8909, 0.1505, 0.9001], ["N", 0.7394, 0.7693, 0.8707], ["N", 0.9008, 0.9889, 0.7133], ["O", 0.7109, 0.327, 0.7673], ["B", 0.2669, 0.9343, 0.6394], ["N", 0.8078, 0.3877, 0.9174], ["B", 0.3958, 0.8289, 0.8017], ["O", 0.4556, 0.0384, 0.8751], ["O", 0.2016, 0.2123, 0.6662], ["B", 0.1753, 0.6443, 0.9102], ["N", 0.8836, 0.1951, 0.6277], ["O", 0.6798, 0.4208, 0.6236], ["B", 0.8463, 0.77, 0.8608], ["O", 0.0317, 0.0339, 0.9625], ["N", 0.189, 0.5525, 0.667], ["N", 0.1462, 0.8336, 0.6242], ["B", 0.1499, 0.7156, 0.8157], ["B", 0.8484, 0.4647, 0.8953], ["N", 0.4456, 0.5799, 0.6711], ["B", 0.0165, 0.6236, 0.7259], ["O", 0.849, 0.9702, 0.7642], ["O", 0.3817, 0.7059, 0.9629], ["O", 0.086, 0.6388, 0.8441], ["O", 0.8215, 0.243, 0.8613], ["O", 0.6328, 0.7905, 0.9622], ["B", 0.8727, 0.1606, 0.8734], ["B", 0.3067, 0.0878, 0.9483], ["O", 0.4499, 0.5039, 0.6238], ["B", 0.8101, 0.8331, 0.7685], ["B", 0.9154, 0.054, 0.741], ["B", 0.6669, 0.0875, 0.9509], ["Y", 0.9892, 0.3253, 0.928], ["O", 0.892, 0.5505, 0.8751], ["Y", 0.2842, 0.6184, 0.861], ["B", 0.7316, 0.0817, 0.6309], ["B", 0.0078, 0.7502, 0.6291], ["O", 0.3819, 0.3689, 0.9185], ["O", 0.0272, 0.7097, 0.9719], ["N", 0.3343, 0.0978, 0.7077], ["O", 0.6541, 0.5841, 0.6523], ["O", 0.2947, 0.6576, 0.6231], ["B", 0.6196, 0.8091, 0.8045], ["B", 0.9816, 0.651, 0.8557], ["N", 0.041, 0.9922, 0.825], ["B", 0.4232, 0.1782, 0.7307], ["O", 0.3286, 0.1944, 0.9652], ["B", 0.5173, 0.0939, 0.646], ["B", 0.0938, 0.1612, 0.9517], ["B", 0.6416, 0.3906, 0.7767], ["N", 0.8853, 0.543, 0.7439], ["O", 0.9678, 0.0236, 0.6219], ["N", 0.0419, 0.4709, 0.6237], ["B", 0.4512, 0.4482, 0.9391], ["Y", 0.1494, 0.152, 0.71], ["O", 0.1486, 0.6601, 0.7445], ["N", 0.6963, 0.7551, 0.7884], ["O", 0.048, 0.7688, 0.7209], ["O", 0.4121, 0.8757, 0.6884], ["B", 0.429, 0.0582, 0.8503], ["N", 0.5219, 0.5326, 0.9594], ["B", 0.2577, 0.3475, 0.827], ["B", 0.9543, 0.3488, 0.6401], ["O", 0.3994, 0.1017, 0.7543], ["B", 0.5144, 0.8109, 0.9601], ["B", 0.5155, 0.5537, 0.6484], ["B", 0.0451, 0.8636, 0.8271], ["B", 0.5337, 0.8924, 0.6896], ["B", 0.0508, 0.4914, 0.6808], ["O", 0.2252, 0.409, 0.8452], ["O", 0.5152, 0.9171, 0.7404], ["O", 0.6147, 0.8056, 0.8328], ["B", 0.6128, 0.7517, 0.8591], ["O", 0.8805, 0.3159, 0.7412], ["O", 0.2901, 0.7532, 0.8981], ["N", 0.5309, 0.8556, 0.7926], ["N", 0.1051, 0.5896, 0.7949], ["O", 0.0998, 0.6798, 0.9278], ["N", 0.8724, 0.666, 0.6264], ["B", 0.4458, 0.3788, 0.801], ["O", 0.133, 0.2668, 0.6235], ["O", 0.3559, 0.8772, 0.7786], ["O", 0.4898, 0.6892, 0.8728], ["O", 0.625, 0.1595, 0.9329], ["N", 0.1295, 0.8335, 0.8104], ["O", 0.1368, 0.511, 0.9024], ["N", 0.8794, 0.7655, 0.755], ["B", 0.7306, 0.5487, 0.6352], ["B", 0.0146, 0.8398, 0.7412], ["B", 0.3593, 0.0833, 0.6799], ["O", 0.4091, 0.9912, 0.6288], ["O", 0.3043, 0.1855, 0.6237], ["O", 0.25, 0.9739, 0.6649], ["B", 0.4913, 0.8941, 0.7665], ["O", 0.7775, 0.6896, 0.9621], ["O", 0.2909, 0.9634, 0.9538], ["B", 0.1258, 0.5667, 0.7653], ["O", 0.1078, 0.2821, 0.9637], ["B", 0.8261, 0.3958, 0.75], ["N", 0.3045, 0.2869, 0.8097], ["O", 0.3083, 0.7601, 0.8232], ["B", 0.7825, 0.95, 0.7], ["O", 0.4885, 0.1547, 0.6672], ["O", 0.5118, 0.5233, 0.8031], ["O", 0.6731, 0.9526, 0.6202], ["O", 0.5169, 0.3159, 0.7911], ["O", 0.5303, 0.537, 0.7177], ["O", 0.3128, 0.3343, 0.7287], ["Y", 0.408, 0.9582, 0.9176], ["O", 0.3998, 0.0793, 0.8265], ["O", 0.653, 0.1356, 0.6414], ["N", 0.5477, 0.9551, 0.959], ["B", 0.7023, 0.3086, 0.9376], ["B", 0.2775, 0.2255, 0.9193], ["B", 0.8929, 0.2416, 0.8369], ["N", 0.941, 0.3377, 0.8161], ["B", 0.2239, 0.2204, 0.6391], ["O", 0.9495, 0.3636, 0.6683], ["B", 0.8233, 0.6162, 0.7572], ["O", 0.1182, 0.9682, 0.7491], ["O", 0.0163, 0.5497, 0.7013], ["N", 0.9588, 0.7634, 0.8501], ["O", 0.0218, 0.4974, 0.9619], ["N", 0.6616, 0.9156, 0.6887], ["B", 0.6514, 0.6716, 0.9592], ["B", 0.6374, 0.6065, 0.7889], ["B", 0.9924, 0.1535, 0.6256], ["B", 0.1786, 0.5634, 0.6367], ["B", 0.021, 0.4566, 0.805], ["B", 0.002, 0.3144, 0.7476], ["O", 0.3184, 0.1262, 0.9189], ["O", 0.1082, 0.4371, 0.7603], ["O", 0.6792, 0.3568, 0.9612], ["O", 0.3466, 0.6002, 0.7086], ["B", 0.4507, 0.3966, 0.7254], ["N", 0.0148, 0.1967, 0.7428], ["B", 0.3178, 0.5822, 0.6795], ["B", 0.9806, 0.0568, 0.8354], ["B", 0.4571, 0.5774, 0.7012], ["O", 0.5188, 0.3214, 0.7296]]}, "structure_after_r2scan": {"lattice_angstrom": [[9.567, 5.524, 0.0], [-9.567, 5.524, 0.0], [0.0, 0.0, 47.894]], "sites_fractional": [["Ga", 0.0066, 0.4984, 0.5871], ["Ga", 0.1668, 0.8333, 0.5838], ["Ga", 0.9973, 0.0001, 0.5837], ["Ga", 0.1664, 0.3305, 0.5855], ["Ga", 0.3268, 0.6622, 0.5865], ["Ga", 0.3299, 0.171, 0.5868], ["Ga", 0.4983, 0.5033, 0.5875], ["Ga", 0.6694, 0.85, 0.5872], ["Ga", 0.494, 0.9962, 0.5873], ["Ga", 0.6701, 0.3463, 0.5874], ["Ga", 0.8383, 0.6685, 0.5854], ["Ga", 0.8381, 0.1719, 0.584], ["N", 0.1646, 0.6668, 0.5714], ["N", 0.334, 0.0044, 0.573], ["N", 0.1652, 0.1657, 0.5712], ["N", 0.3301, 0.4979, 0.5725], ["N", 0.4943, 0.8316, 0.5734], ["N", 0.4997, 0.3367, 0.5733], ["N", 0.6696, 0.6754, 0.5754], ["N", 0.8328, 0.0044, 0.5705], ["N", 0.6639, 0.17, 0.5757], ["N", 0.84, 0.5021, 0.5722], ["N", 0.9999, 0.8357, 0.5717], ["N", 0.0028, 0.3328, 0.571], ["Ga", 0.166, 0.6657, 0.5315], ["Ga", 0.3337, 0.0013, 0.5319], ["Ga", 0.1669, 0.167, 0.5312], ["Ga", 0.3325, 0.4995, 0.5319], ["Ga", 0.4987, 0.8327, 0.5322], ["Ga", 0.4998, 0.3338, 0.5324], ["Ga", 0.6669, 0.6681, 0.5328], ["Ga", 0.833, 0.0002, 0.5307], ["Ga", 0.6658, 0.1675, 0.5326], ["Ga", 0.8349, 0.5, 0.5319], ["Ga", 0.9997, 0.8335, 0.5311], ["Ga", 0.0011, 0.3338, 0.531], ["N", 0.0, 0.5, 0.5182], ["N", 0.1667, 0.8333, 0.5182], ["N", 0.0, 0.0, 0.5182], ["N", 0.1667, 0.3333, 0.5182], ["N", 0.3333, 0.6667, 0.5182], ["N", 0.3333, 0.1667, 0.5182], ["N", 0.5, 0.5, 0.5182], ["N", 0.6667, 0.8333, 0.5182], ["N", 0.5, 0.0, 0.5182], ["N", 0.6667, 0.3333, 0.5182], ["N", 0.8333, 0.6667, 0.5182], ["N", 0.8333, 0.1667, 0.5182], ["Ga", 0.0, 0.5, 0.4774], ["Ga", 0.1667, 0.8333, 0.4774], ["Ga", 0.0, 0.0, 0.4774], ["Ga", 0.1667, 0.3333, 0.4774], ["Ga", 0.3333, 0.6667, 0.4774], ["Ga", 0.3333, 0.1667, 0.4774], ["Ga", 0.5, 0.5, 0.4774], ["Ga", 0.6667, 0.8333, 0.4774], ["Ga", 0.5, 0.0, 0.4774], ["Ga", 0.6667, 0.3333, 0.4774], ["Ga", 0.8333, 0.6667, 0.4774], ["Ga", 0.8333, 0.1667, 0.4774], ["N", 0.1667, 0.6667, 0.464], ["N", 0.3333, 1.0, 0.464], ["N", 0.1667, 0.1667, 0.464], ["N", 0.3333, 0.5, 0.464], ["N", 0.5, 0.8333, 0.464], ["N", 0.5, 0.3333, 0.464], ["N", 0.6667, 0.6667, 0.464], ["N", 0.8333, 1.0, 0.464], ["N", 0.6667, 0.1667, 0.464], ["N", 0.8333, 0.5, 0.464], ["N", 0.0, 0.8333, 0.464], ["N", 1.0, 0.3333, 0.464], ["Ga", 0.1667, 0.6667, 0.4231], ["Ga", 0.3333, 1.0, 0.4231], ["Ga", 0.1667, 0.1667, 0.4231], ["Ga", 0.3333, 0.5, 0.4231], ["Ga", 0.5, 0.8333, 0.4231], ["Ga", 0.5, 0.3333, 0.4231], ["Ga", 0.6667, 0.6667, 0.4231], ["Ga", 0.8333, 1.0, 0.4231], ["Ga", 0.6667, 0.1667, 0.4231], ["Ga", 0.8333, 0.5, 0.4231], ["Ga", 0.0, 0.8333, 0.4231], ["Ga", 1.0, 0.3333, 0.4231], ["N", 0.0, 0.5, 0.4098], ["N", 0.1667, 0.8333, 0.4098], ["N", 0.0, 0.0, 0.4098], ["N", 0.1667, 0.3333, 0.4098], ["N", 0.3333, 0.6667, 0.4098], ["N", 0.3333, 0.1667, 0.4098], ["N", 0.5, 0.5, 0.4098], ["N", 0.6667, 0.8333, 0.4098], ["N", 0.5, 0.0, 0.4098], ["N", 0.6667, 0.3333, 0.4098], ["N", 0.8333, 0.6667, 0.4098], ["N", 0.8333, 0.1667, 0.4098], ["Ga", 0.0, 0.5, 0.3689], ["Ga", 0.1667, 0.8333, 0.3689], ["Ga", 0.0, 0.0, 0.3689], ["Ga", 0.1667, 0.3333, 0.3689], ["Ga", 0.3333, 0.6667, 0.3689], ["Ga", 0.3333, 0.1667, 0.3689], ["Ga", 0.5, 0.5, 0.3689], ["Ga", 0.6667, 0.8333, 0.3689], ["Ga", 0.5, 0.0, 0.3689], ["Ga", 0.6667, 0.3333, 0.3689], ["Ga", 0.8333, 0.6667, 0.3689], ["Ga", 0.8333, 0.1667, 0.3689], ["N", 0.1667, 0.6667, 0.3556], ["N", 0.3333, 1.0, 0.3556], ["N", 0.1667, 0.1667, 0.3556], ["N", 0.3333, 0.5, 0.3556], ["N", 0.5, 0.8333, 0.3556], ["N", 0.5, 0.3333, 0.3556], ["N", 0.6667, 0.6667, 0.3556], ["N", 0.8333, 1.0, 0.3556], ["N", 0.6667, 0.1667, 0.3556], ["N", 0.8333, 0.5, 0.3556], ["N", 0.0, 0.8333, 0.3556], ["N", 1.0, 0.3333, 0.3556], ["H", 0.3333, 1.0, 0.3343], ["H", 0.1667, 0.1667, 0.3343], ["H", 0.3333, 0.5, 0.3343], ["H", 0.5, 0.8333, 0.3343], ["H", 0.6667, 0.6667, 0.3343], ["H", 0.6667, 0.1667, 0.3343], ["H", 0.8333, 0.5, 0.3343], ["H", 0.0, 0.8333, 0.3343], ["H", 1.0, 0.3333, 0.3343], ["Ga", 0.001, 0.5004, 0.9997], ["Ga", 0.1637, 0.8309, 0.996], ["Ga", 0.0063, 0.0023, 0.9991], ["Ga", 0.1569, 0.3245, 0.0008], ["Ga", 0.3345, 0.664, 0.0007], ["Ga", 0.3352, 0.1656, 0.0048], ["Ga", 0.5007, 0.4974, 0.9999], ["Ga", 0.6718, 0.8299, 0.0043], ["Ga", 0.4981, 0.9912, 0.0003], ["Ga", 0.6675, 0.3351, 0.9996], ["Ga", 0.8474, 0.6689, 0.9953], ["Ga", 0.8303, 0.1653, 0.9996], ["N", 0.1713, 0.6675, 0.0127], ["N", 0.3344, 0.9946, 0.0137], ["N", 0.1671, 0.1668, 0.015], ["N", 0.3295, 0.4931, 0.0116], ["N", 0.5028, 0.8293, 0.015], ["N", 0.5037, 0.3359, 0.014], ["N", 0.6681, 0.6613, 0.0138], ["N", 0.8373, 0.0017, 0.0122], ["N", 0.6627, 0.1642, 0.0126], ["N", 0.8348, 0.5007, 0.0126], ["N", 0.0026, 0.8369, 0.0124], ["N", 0.9947, 0.3308, 0.0135], ["Ga", 0.1672, 0.6677, 0.0536], ["Ga", 0.3328, 0.9974, 0.0543], ["Ga", 0.1657, 0.1664, 0.0551], ["Ga", 0.333, 0.499, 0.0538], ["Ga", 0.4998, 0.833, 0.0552], ["Ga", 0.5016, 0.3348, 0.0547], ["Ga", 0.6675, 0.6649, 0.0542], ["Ga", 0.8351, 0.0012, 0.0542], ["Ga", 0.6657, 0.1665, 0.0539], ["Ga", 0.8337, 0.5013, 0.0535], ["Ga", 0.0002, 0.8332, 0.0532], ["Ga", 0.999, 0.3336, 0.0543], ["N", 0.0, 0.5, 0.0676], ["N", 0.1667, 0.8333, 0.0676], ["N", 0.0, 0.0, 0.0676], ["N", 0.1667, 0.3333, 0.0676], ["N", 0.3333, 0.6667, 0.0676], ["N", 0.3333, 0.1667, 0.0676], ["N", 0.5, 0.5, 0.0676], ["N", 0.6667, 0.8333, 0.0676], ["N", 0.5, 0.0, 0.0676], ["N", 0.6667, 0.3333, 0.0676], ["N", 0.8333, 0.6667, 0.0676], ["N", 0.8333, 0.1667, 0.0676], ["Ga", 0.0, 0.5, 0.1085], ["Ga", 0.1667, 0.8333, 0.1085], ["Ga", 0.0, 0.0, 0.1085], ["Ga", 0.1667, 0.3333, 0.1085], ["Ga", 0.3333, 0.6667, 0.1085], ["Ga", 0.3333, 0.1667, 0.1085], ["Ga", 0.5, 0.5, 0.1085], ["Ga", 0.6667, 0.8333, 0.1085], ["Ga", 0.5, 0.0, 0.1085], ["Ga", 0.6667, 0.3333, 0.1085], ["Ga", 0.8333, 0.6667, 0.1085], ["Ga", 0.8333, 0.1667, 0.1085], ["N", 0.1667, 0.6667, 0.1218], ["N", 0.3333, 1.0, 0.1218], ["N", 0.1667, 0.1667, 0.1218], ["N", 0.3333, 0.5, 0.1218], ["N", 0.5, 0.8333, 0.1218], ["N", 0.5, 0.3333, 0.1218], ["N", 0.6667, 0.6667, 0.1218], ["N", 0.8333, 1.0, 0.1218], ["N", 0.6667, 0.1667, 0.1218], ["N", 0.8333, 0.5, 0.1218], ["N", 0.0, 0.8333, 0.1218], ["N", 1.0, 0.3333, 0.1218], ["Ga", 0.1667, 0.6667, 0.1627], ["Ga", 0.3333, 1.0, 0.1627], ["Ga", 0.1667, 0.1667, 0.1627], ["Ga", 0.3333, 0.5, 0.1627], ["Ga", 0.5, 0.8333, 0.1627], ["Ga", 0.5, 0.3333, 0.1627], ["Ga", 0.6667, 0.6667, 0.1627], ["Ga", 0.8333, 1.0, 0.1627], ["Ga", 0.6667, 0.1667, 0.1627], ["Ga", 0.8333, 0.5, 0.1627], ["Ga", 0.0, 0.8333, 0.1627], ["Ga", 1.0, 0.3333, 0.1627], ["N", 0.0, 0.5, 0.176], ["N", 0.1667, 0.8333, 0.176], ["N", 0.0, 0.0, 0.176], ["N", 0.1667, 0.3333, 0.176], ["N", 0.3333, 0.6667, 0.176], ["N", 0.3333, 0.1667, 0.176], ["N", 0.5, 0.5, 0.176], ["N", 0.6667, 0.8333, 0.176], ["N", 0.5, 0.0, 0.176], ["N", 0.6667, 0.3333, 0.176], ["N", 0.8333, 0.6667, 0.176], ["N", 0.8333, 0.1667, 0.176], ["Ga", 0.0, 0.5, 0.2169], ["Ga", 0.1667, 0.8333, 0.2169], ["Ga", 0.0, 0.0, 0.2169], ["Ga", 0.1667, 0.3333, 0.2169], ["Ga", 0.3333, 0.6667, 0.2169], ["Ga", 0.3333, 0.1667, 0.2169], ["Ga", 0.5, 0.5, 0.2169], ["Ga", 0.6667, 0.8333, 0.2169], ["Ga", 0.5, 0.0, 0.2169], ["Ga", 0.6667, 0.3333, 0.2169], ["Ga", 0.8333, 0.6667, 0.2169], ["Ga", 0.8333, 0.1667, 0.2169], ["N", 0.1667, 0.6667, 0.2303], ["N", 0.3333, 1.0, 0.2303], ["N", 0.1667, 0.1667, 0.2303], ["N", 0.3333, 0.5, 0.2303], ["N", 0.5, 0.8333, 0.2303], ["N", 0.5, 0.3333, 0.2303], ["N", 0.6667, 0.6667, 0.2303], ["N", 0.8333, 1.0, 0.2303], ["N", 0.6667, 0.1667, 0.2303], ["N", 0.8333, 0.5, 0.2303], ["N", 0.0, 0.8333, 0.2303], ["N", 1.0, 0.3333, 0.2303], ["H", 0.3333, 1.0, 0.2516], ["H", 0.1667, 0.1667, 0.2516], ["H", 0.3333, 0.5, 0.2516], ["H", 0.5, 0.8333, 0.2516], ["H", 0.6667, 0.6667, 0.2516], ["H", 0.6667, 0.1667, 0.2516], ["H", 0.8333, 0.5, 0.2516], ["H", 0.0, 0.8333, 0.2516], ["H", 1.0, 0.3333, 0.2516], ["Y", 0.321, 0.8489, 0.7328], ["O", 0.1829, 0.2133, 0.9259], ["O", 0.7923, 0.1552, 0.9606], ["N", 0.7144, 0.4911, 0.781], ["N", 0.9396, 0.0842, 0.8541], ["B", 0.054, 0.6178, 0.9521], ["Y", 0.2804, 0.0116, 0.7941], ["O", 0.9108, 0.0942, 0.909], ["N", 0.737, 0.7091, 0.8697], ["N", 0.8884, 0.9371, 0.7198], ["O", 0.7153, 0.28, 0.7675], ["B", 0.2679, 0.9196, 0.6402], ["N", 0.7983, 0.3719, 0.9173], ["B", 0.4111, 0.7931, 0.8062], ["O", 0.462, 0.0171, 0.8827], ["O", 0.1734, 0.1617, 0.6666], ["B", 0.1924, 0.6224, 0.91], ["N", 0.883, 0.1902, 0.6277], ["O", 0.6832, 0.4124, 0.6233], ["B", 0.8409, 0.7084, 0.8587], ["O", 0.0526, 0.0326, 0.9613], ["N", 0.1932, 0.5413, 0.6675], ["N", 0.1467, 0.8279, 0.6239], ["B", 0.1655, 0.6738, 0.8193], ["B", 0.8299, 0.4216, 0.8923], ["N", 0.4458, 0.5605, 0.6722], ["B", 0.0308, 0.5918, 0.7319], ["O", 0.8442, 0.9187, 0.771], ["O", 0.3795, 0.7036, 0.9623], ["O", 0.0982, 0.5958, 0.8473], ["O", 0.9029, 0.2412, 0.8738], ["O", 0.6302, 0.7885, 0.9624], ["B", 0.9126, 0.1208, 0.8822], ["B", 0.2915, 0.0604, 0.9522], ["O", 0.4569, 0.5058, 0.6237], ["B", 0.8146, 0.7855, 0.7768], ["B", 0.9097, 0.0023, 0.7478], ["B", 0.6554, 0.0859, 0.9518], ["Y", 0.9752, 0.3039, 0.9258], ["O", 0.8724, 0.4774, 0.8685], ["Y", 0.3135, 0.5806, 0.8621], ["B", 0.7306, 0.0789, 0.6315], ["B", 0.0083, 0.7449, 0.6296], ["O", 0.4291, 0.3387, 0.9189], ["O", 0.0219, 0.6938, 0.9697], ["N", 0.3269, 0.0546, 0.7111], ["O", 0.6559, 0.5713, 0.6528], ["O", 0.296, 0.6544, 0.6236], ["B", 0.6074, 0.7389, 0.8113], ["B", 0.9802, 0.5942, 0.8545], ["N", 0.0459, 0.9432, 0.8289], ["B", 0.4178, 0.1373, 0.7338], ["O", 0.3395, 0.1797, 0.9668], ["B", 0.516, 0.0823, 0.6478], ["B", 0.1047, 0.1612, 0.951], ["B", 0.6514, 0.3417, 0.7802], ["N", 0.8984, 0.5054, 0.7489], ["O", 0.9604, 0.0139, 0.6212], ["N", 0.0442, 0.4658, 0.6242], ["B", 0.479, 0.439, 0.937], ["Y", 0.1354, 0.0979, 0.7123], ["O", 0.1622, 0.6174, 0.749], ["N", 0.7019, 0.7015, 0.7973], ["O", 0.0651, 0.7393, 0.7292], ["O", 0.4333, 0.8628, 0.6916], ["B", 0.4454, 0.0229, 0.8566], ["N", 0.5264, 0.531, 0.9574], ["B", 0.2771, 0.2943, 0.8343], ["B", 0.956, 0.3438, 0.6408], ["O", 0.413, 0.0574, 0.7558], ["B", 0.5129, 0.809, 0.9606], ["B", 0.5182, 0.543, 0.6493], ["B", 0.0534, 0.8163, 0.8287], ["B", 0.5554, 0.8803, 0.6909], ["B", 0.0583, 0.4787, 0.6827], ["O", 0.245, 0.3602, 0.8515], ["O", 0.5292, 0.8593, 0.7447], ["O", 0.5516, 0.6927, 0.8385], ["B", 0.5963, 0.6679, 0.8648], ["O", 0.8929, 0.2791, 0.7422], ["O", 0.3094, 0.7239, 0.8971], ["N", 0.544, 0.8096, 0.7983], ["N", 0.1206, 0.5452, 0.7992], ["O", 0.1332, 0.6789, 0.9283], ["N", 0.8729, 0.6596, 0.626], ["B", 0.4619, 0.3222, 0.8079], ["O", 0.1313, 0.2538, 0.6248], ["O", 0.3791, 0.8465, 0.7829], ["O", 0.493, 0.6084, 0.884], ["O", 0.6078, 0.1573, 0.9359], ["N", 0.1457, 0.7924, 0.8134], ["O", 0.1407, 0.4871, 0.9039], ["N", 0.8906, 0.7241, 0.7635], ["B", 0.7326, 0.5392, 0.6354], ["B", 0.0268, 0.8052, 0.7499], ["B", 0.3552, 0.0474, 0.6833], ["O", 0.4105, 0.9838, 0.6292], ["O", 0.3008, 0.17, 0.6245], ["O", 0.2497, 0.9428, 0.6668], ["B", 0.5102, 0.8486, 0.7712], ["O", 0.78, 0.6954, 0.9615], ["O", 0.2604, 0.9311, 0.96], ["B", 0.1355, 0.5206, 0.7694], ["O", 0.0911, 0.2666, 0.9637], ["B", 0.8369, 0.3563, 0.7521], ["N", 0.3219, 0.2308, 0.8172], ["O", 0.3197, 0.7215, 0.8269], ["B", 0.7836, 0.9167, 0.7038], ["O", 0.4833, 0.1296, 0.6705], ["O", 0.5279, 0.4648, 0.8113], ["O", 0.6679, 0.952, 0.6191], ["O", 0.5276, 0.2606, 0.7948], ["O", 0.518, 0.4976, 0.7184], ["O", 0.2945, 0.2969, 0.7235], ["Y", 0.3715, 0.9104, 0.9215], ["O", 0.4284, 0.0286, 0.8312], ["O", 0.653, 0.1338, 0.6417], ["N", 0.5403, 0.9506, 0.96], ["B", 0.6952, 0.3052, 0.9386], ["B", 0.3019, 0.2112, 0.9218], ["B", 0.9403, 0.2158, 0.8463], ["N", 0.9704, 0.2955, 0.823], ["B", 0.2123, 0.1919, 0.6406], ["O", 0.9522, 0.3563, 0.6688], ["B", 0.8364, 0.5745, 0.7638], ["O", 0.1249, 0.9374, 0.7569], ["O", 0.0316, 0.5303, 0.7052], ["N", 0.9553, 0.7047, 0.8486], ["O", 0.0224, 0.4857, 0.9604], ["N", 0.6831, 0.9036, 0.6866], ["B", 0.6522, 0.6716, 0.9581], ["B", 0.6507, 0.5533, 0.797], ["B", 0.9892, 0.1446, 0.6264], ["B", 0.1815, 0.5571, 0.6377], ["B", 0.0433, 0.4153, 0.8112], ["B", 0.0066, 0.2693, 0.7513], ["O", 0.3019, 0.0852, 0.9227], ["O", 0.1138, 0.3894, 0.764], ["O", 0.6842, 0.3668, 0.9616], ["O", 0.3436, 0.5754, 0.7097], ["B", 0.4327, 0.3572, 0.7256], ["N", 0.0107, 0.1451, 0.7483], ["B", 0.3197, 0.5654, 0.6806], ["B", 0.9896, 0.0066, 0.8411], ["B", 0.4504, 0.5466, 0.7024], ["O", 0.4954, 0.2823, 0.7347]]}, "definitions": "The barrier for holes is the channel's valence edge less the insulator's, and that for electrons is the insulator's conduction edge less the channel's. By our own rule, the glass's valence edge passes over one filled level for every 20 anions, which in oxides usually puts it 0.2 to 0.7 eV under the highest, and with nitrogen can put it further. Its conduction edge passes over up to as many empty levels that are spread over fewer than ten atoms.", "run_times": ["r²SCAN and HSE06 on the channel's crystal (4 atoms): 11 s on 16 vCPUs (Intel Xeon).", "melt, quench and vibrations of the glass with PET-MAD, 6 runs (136 atoms): 2,813 to 3,064 s each on 4 vCPUs (AMD EPYC).", "r²SCAN relaxation of the glass in the DFT code, 6 runs (136 atoms): 104 to 662 s each on 16 vCPUs (AMD EPYC, Intel Xeon).", "levels of the glass in the DFT code, once with HSE06 and twice with dielectric-dependent PBE0, 6 runs (136 atoms): 250 to 452 s each on 16 vCPUs (AMD EPYC, Intel Xeon).", "melt and quench of the insulator on the channel with PET-MAD, 10 runs (314 atoms): 1,206 to 2,616 s each on 16 vCPUs (AMD EPYC, Intel Xeon).", "r²SCAN relaxation of the stack in the DFT code, 10 runs (404 atoms): 323 to 1,519 s each on 16 vCPUs (AMD EPYC, Intel Xeon)."]}